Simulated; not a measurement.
{"formula": "K2Sm2USe6", "space_group": "C2/m", "property": "orbital make-up of the electronic states", "method": {"name": "r²SCAN+rVV10, with Löwdin's projections of the states", "program": "our DFT code", "known_error": "In our tests on 61 crystals, our DFT code and VASP agreed within 0.05 eV on a centre and 1 point on a share nine times in ten, but another choice of orbitals often changes a share by 10 to 60% of itself, and typically moves a centre by 0.1 eV, or by 0.3 for an early metal's d and 0.7 for a metal's p."}, "notes": ["Our DFT code projects the states on free atoms' orbitals, made orthogonal by Löwdin's method, and our own script averages over energy, so counts and shares are approximate.", "A shell's centre is the mean energy of the middle 80% of its filled states, over all its element's atoms, and its marks are the means around their 10% and 90% points. Its count includes its share of the bonds, so a formally empty shell has one too.", "Energies are from the valence-band top, and states are counted down to −12 eV, or −17 for K 3p, Sm 5d, U 6d and Se 4p. A shell may have gaps between its marks, so its centre is a mean and needn't be a level. Weight in a distant band can pull a mark far out, and the centre too.", "In reality the 5f states of U are much changed by spin–orbit coupling and by correlation, which are left out, so their figures are only a rough guide.", "The shares of the highest filled and the lowest empty state are means over any states that are degenerate with them. Those within 0.3 eV can differ, since a flatter band nearby can outweigh that state.", "The rest of the states lies in shells that aren't named, such as most elements' outer s, or in no orbital, as between the atoms. Most metals' empty p shells aren't projected on, so their neighbours' counts and shares take in part of that weight.", "The d shells of Sm and U are wide enough to take in part of the neighbours' states, so their weight in the filled states can be too high.", "These states are calculated without spin–orbit coupling, which would split Se 4p.", "The remaining notes are on the crystal's structure and ground state.", "Sm is calculated as trivalent, with its 4f electrons held in the core, so their moment and levels are left out. Its PAW file is pslibrary's, regenerated with an added f projector that was set by agreement with VASP.", "Sm's empty 4f level may really lie below the conduction band, and narrow the gap.", "A partly filled 5f shell has several states in r²SCAN, and a calculation can end in one that is up to 0.1 eV per atom above the lowest, with another gap and another ranking of the magnetic orders.", "The ground state's moments on uranium are the spins alone, without the orbital moments that spin–orbit coupling brings. The real moments on uranium, and their order, may be quite different, or they may vanish.", "r²SCAN puts the filled 5f levels of uranium too high and the empty ones too low, so the real gap may be much wider than r²SCAN's.", "The ground state's values with spin–orbit coupling are our DFT code's without it, plus the changes that VASP finds in r²SCAN, since our DFT code can't add it with our PAW files that hold 4f electrons in the core.", "r²SCAN+rVV10 can choose the wrong magnetic order, or give one to a crystal that really has none."], "caution": "The crystal's structure or ground state is in some doubt; see the notes after the results.", "values": {"filled_shells": {"K 3p": {"electrons_per_atom": 6.0, "centre_eV": -13.81, "lower_mark_eV": -13.9, "upper_mark_eV": -13.6}, "Sm 5d": {"electrons_per_atom": 1.8, "centre_eV": null, "lower_mark_eV": null, "upper_mark_eV": -1.8}, "U 6d": {"electrons_per_atom": 2.3, "centre_eV": null, "lower_mark_eV": null, "upper_mark_eV": -2.1}, "U 5f": {"electrons_per_atom": 2.9, "centre_eV": -0.6, "lower_mark_eV": -2.0, "upper_mark_eV": 0.0}, "Se 4p": {"electrons_per_atom": 4.7, "centre_eV": -2.21, "lower_mark_eV": -3.3, "upper_mark_eV": -1.3}}, "shares_within_0.3_eV_of_the_valence_band_top_percent": {"U 5f": 85, "Se 4p": 11, "Sm 5d": 2, "the rest": 1}, "shares_within_0.3_eV_of_the_conduction_band_bottom_percent": {"U 5f": 78, "Se 4p": 13, "Sm 5d": 6, "the rest": 3}, "shares_of_the_highest_filled_state_percent": {"U 5f": 78, "Se 4p": 20, "Sm 5d": 1, "the rest": 1}, "shares_of_the_lowest_empty_state_percent": {"U 5f": 80, "Sm 5d": 10, "Se 4p": 8, "the rest": 3}}, "structure": {"cell": {"a": 7.295, "b": 12.627, "c": 8.032, "beta": 107.9}, "sites": [["K", "4g", 0, 0.169, 0], ["Sm", "4h", 0, 0.3334, 0.5], ["U", "2c", 0, 0, 0.5], ["Se", "4i", 0.2548, 0, 0.2941], ["Se", "8j", 0.2326, 0.1635, 0.7068]], "relaxed_in": "r²SCAN+rVV10", "starting_structure": "a calculated one from the Alexandria database"}, "ground_state": {"method": "r²SCAN+rVV10", "program": "our DFT code", "energy_above_hull_meV_per_atom": 15, "magnetic_order_without_4f_moments": "antiferromagnetic"}, "notes_on_the_results": {"notes": ["Part of Sm 5d lies far down, among the s bands, which pull its lower mark down to −10.5 eV, and can pull its centre too, which comes out at −3.15 eV, so neither is given as a value.", "Part of U 6d lies far down, among the s bands, which pull its lower mark down to −12.3 eV, and can pull its centre too, which comes out at −3.96 eV, so neither is given as a value.", "The highest energy at which K 3p holds most of the states is −13.72 eV, and the next band begins 0.80 eV above that.", "The remaining notes are on the crystal's structure and ground state.", "In its magnetic order, a distortion strains the crystal by up to 0.2%, which is averaged out in the structure that is given."]}, "run_times": {"this_property": ["Our DFT code, r²SCAN+rVV10 single point with density of states, with its SCF unconverged (22 atoms, 60 k-points, 280-point k-mesh for the density of states, spin-polarised): 11 min on 16 vCPUs (Intel Xeon).", "Our DFT code, r²SCAN+rVV10 single point with density of states (22 atoms, 60 k-points, 280-point k-mesh for the density of states, spin-polarised): 15 min on 32 vCPUs (Intel Xeon).", "Together these used 11 vCPU-hours."]}}